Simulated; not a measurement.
{"formula": "RuO2", "space_group": "P4_2/mnm", "property": "phonon-limited electrical resistivity", "method": {"name": "An attempt at harmonic phonons and their coupling to the electrons by linear response in r²SCAN, without spin–orbit coupling, and then at the Boltzmann equation, whose result our own script scales to the converged plasma energy", "program": "dft", "known_error": "In our tests it gave 0.35 to 1.6 times the measured resistivities of 37 compounds, and typically 0.85 times."}, "notes": ["The remaining notes are on the crystal's structure and ground state.", "Without a U, r²SCAN can turn an insulating oxide or halide with moments into a metal.", "r²SCAN can give a metal moments that are too large, or that the real one lacks, and can choose the wrong order."], "caution": "Some of these results are doubtful; see the notes after them.", "structure": {"cell": {"a": 4.497, "c": 3.11}, "sites": [["Ru", "2a", 0, 0, 0], ["O", "4f", 0.3045, 0.3045, 0]], "relaxed_in": "r²SCAN", "starting_structure": "a measured one from the Crystallography Open Database"}, "values": {"resistivity_300K_microohm_cm": null}, "measured": ["The measured resistivity is 36 μΩ cm, along c, at room temperature, by four-probe measurement, on a single crystal (Paul et al., arXiv:2512.03108, 2025).", "A measured resistivity includes scattering by defects, and in a magnet by spins."], "ground_state": {"method": "r²SCAN", "program": "dft", "energy_above_hull_meV_per_atom": 0, "magnetic_order": "antiferromagnetic"}, "notes_on_the_results": {"notes": ["No value is given. The ground state has moments, which a run in PBEsol didn't keep, and this calculation is of the crystal without them.", "The run's numbers follow all the same. They may be far off.", "The DFT code relaxed the crystal again in r²SCAN, where its volume is 0.9% smaller. Linear response gave its harmonic phonons and their coupling to the electrons, on a mesh that stands for a supercell 12 Å wide. The electrons' smearing of 0.4 eV, with which the phonons were calculated, can hide a weak charge-density wave.", "By the Boltzmann equation, phonons give a perfect crystal 33.2 μΩ cm at 300 K, as the inverse of its mean conductivity. It is 31.5 in the plane of a and b, and 37.3 along c.", "Carriers, in r²SCAN: a plasma energy of 3.46 eV, 0.53 states per eV per atom at the Fermi level, and a root mean square speed of 0.30 × 10⁶ m/s. The plasma energy is a root mean square over directions.", "Scattering: λ = 0.65, and λ_tr = 0.54 with each collision counted by how much it turns the current. Half of λ_tr comes from phonons under 51.9 meV. The lifetime, by Drude's formula, is 12.3 fs.", "In μΩ cm, the resistivity is 1207 λ_tr over the square of the plasma energy in eV, times 0.73 for how fully 300 K excites the phonons, and times 0.83 for the rest: the current favours the states that scatter least, and the bands change within kT of the Fermi level. With only the temperature and the phonons' excitation changed, as in Ziman's formula, it rises by 0.520% per K at 300 K, and falls to 1.5 μΩ cm at 77 K, where that formula errs high.", "The mean free path, weighted by the current, is 5.42 nm. A square wire 8 nm wide along a, the best of three directions at right angles, would have 50.4 μΩ cm, if its walls scatter every electron diffusely.", "By Drude's formula, the resistivity is scaled from the plasma energy on the Fermi surface's mesh to the converged one. The mean free path isn't scaled, and its change with the mesh isn't given. With an eighth of the points on the mesh for the Fermi surface, the resistivity comes out within 1%, and the wire's differs by 3%. The full mesh's density of states is within 3% of the converged one. The phonons' own mesh wasn't refined. The phonons were calculated directly at only some of the wavevectors that would double the primitive cell, so an instability there could be missed. They are only interpolated at q = (0.5, 0, 0), q = (0.5, 0, 0.5), q = (0.5, 0.5, 0) and q = (0.5, 0.5, 0.5) in the reciprocal axes of the cell that is given.", "The remaining notes are on the crystal's structure and ground state.", "The ground state leaves out spin–orbit coupling, which is strong on Ru, and can change or remove the moments, and with them the order and any gap."]}, "run_times": {"this_property": ["r²SCAN single point, 2 runs (6 atoms): 3 s (144 k-points) and 9 s (1,408 k-points) on 4 vCPUs.", "r²SCAN relaxation (6 atoms, 588 k-points, 6 steps): 19 s on 4 vCPUs (AMD EPYC).", "r²SCAN DFPT electron–phonon coupling with its ground state, Boltzmann resistivity and Eliashberg equations (6 atoms, 972 k-points, 36-point q-mesh, 18,432-point fine k- and q-mesh): 35 min on 60 vCPUs (Intel Xeon).", "Together these used 35 vCPU-hours."]}}